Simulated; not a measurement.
{"formula": "ThPdPH", "space_group": "P-6m2", "property": "band gap", "method": {"name": "HSE06, without phonons or spin–orbit coupling, but for the values that name the coupling", "program": "dft", "known_error": "In our tests HSE06 closed several narrow gaps, of up to 0.3 eV, and an optical one of 0.75 eV. A zero can also be false where the real crystal has a lower symmetry."}, "values": {"band_gap_eV": 0.0, "band_gap_with_spin_orbit_eV": 0.0}, "structure": {"cell": {"a": 4.238, "c": 4.013}, "sites": [["Th", "1a", 0, 0, 0], ["Pd", "1d", "1/3", "2/3", 0.5], ["P", "1f", "2/3", "1/3", 0.5], ["H", "1c", "1/3", "2/3", 0]], "relaxed_in": "r²SCAN", "starting_structure": "a calculated one from the Alexandria database"}, "ground_state": {"method": "r²SCAN", "program": "dft", "energy_above_hull_meV_per_atom": 0, "band_gap_eV": 0.0, "band_gap_with_spin_orbit_eV": 0.0, "magnetic_order": "none"}, "notes_on_the_results": {"notes": ["The valence and conduction bands overlap, by at least 0.57 eV.", "When HSE06 is made self-consistent with spin–orbit coupling, any gap is still under 0.05 eV."]}, "run_times": {"this_property": ["HSE06 single point with band energies (4 atoms, 7×7×7 k-mesh, bands at 8 k-points): 29 s on 16 vCPUs (Intel Xeon).", "HSE06 single point (4 atoms, 7×7×7 k-mesh): 13 s on 16 vCPUs (Intel Xeon).", "HSE06+SOC single point with band energies (4 atoms, 7×7×7 k-mesh, bands at 2 k-points): 2.3 min on 16 vCPUs (Intel Xeon).", "Together these used 48 vCPU-minutes."]}}